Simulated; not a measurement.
{"formula": "Rb2MnCl6", "space_group": "Fm-3m", "property": "orbital make-up of the electronic states", "method": {"name": "r²SCAN+U+rVV10 (U = 1.7 eV on Mn), with Löwdin's projections of the states", "program": "our DFT code", "known_error": "In our tests on eleven compounds of Cr to Ni, VASP's U, which acts on other orbitals than our DFT code's, gave the d states 1 to 9 points more of the valence edge, in one made the lowest empty state another band's, and moved the d states' centre up by up to 0.4 eV and the anion's p down by up to 0.6 in the five where those were compared, while another choice of orbitals often changes a share by 10 to 60% of itself."}, "notes": ["Our DFT code projects the states on free atoms' orbitals, made orthogonal by Löwdin's method, and our own script averages over energy, so counts and shares are approximate.", "A shell's centre is the mean energy of the middle 80% of its filled states, over all its element's atoms, and its marks are the means around their 10% and 90% points. Its count includes its share of the bonds, so a formally empty shell has one too.", "Energies are from the valence-band top, and states are counted down to −12 eV, or −17 for Rb 4p and Cl 3p. A shell may have gaps between its marks, so its centre is a mean and needn't be a level. Weight in a distant band can pull a mark far out, and the centre too.", "The U lowers the filled states of the shell that it acts on and raises the empty ones, so these figures depend on its size.", "The shares of the highest filled and the lowest empty state are means over any states that are degenerate with them. Those within 0.3 eV can differ, since a flatter band nearby can outweigh that state.", "The rest of the states lies in shells that aren't named, such as most elements' outer s, or in no orbital, as between the atoms. Most metals' empty p shells aren't projected on, so their neighbours' counts and shares take in part of that weight.", "These states are calculated without spin–orbit coupling, which would split Rb 4p.", "The remaining notes are on the crystal's structure and ground state.", "In our tests on five chlorides and bromides, the gap in r²SCAN with a U was up to 1.5 eV too narrow.", "r²SCAN+U+rVV10 can choose the wrong magnetic order, or give one to a crystal that really has none."], "values": {"filled_shells": {"Rb 4p": {"electrons_per_atom": 6.0, "centre_eV": -8.43, "lower_mark_eV": -8.5, "upper_mark_eV": -8.4}, "Mn 3d": {"electrons_per_atom": 5.0, "centre_eV": -3.85, "lower_mark_eV": -4.5, "upper_mark_eV": -1.8}, "Cl 3p": {"electrons_per_atom": 5.5, "centre_eV": -1.56, "lower_mark_eV": -3.4, "upper_mark_eV": -0.4}}, "shares_within_0.3_eV_of_the_valence_band_top_percent": {"Cl 3p": 99}, "shares_within_0.3_eV_of_the_conduction_band_bottom_percent": {"Cl 3p": 60, "Mn 3d": 37, "the rest": 3}, "shares_of_the_highest_filled_state_percent": {"Cl 3p": 100}, "shares_of_the_lowest_empty_state_percent": {"Cl 3p": 56, "Mn 3d": 40, "the rest": 4}}, "structure": {"cell": {"a": 9.758}, "sites": [["Rb", "8c", 0.25, 0.25, 0.25], ["Mn", "4a", 0, 0, 0], ["Cl", "24e", 0.235, 0, 0]], "relaxed_in": "r²SCAN+U+rVV10 (U = 1.7 eV on Mn)", "starting_structure": "a measured one from the Crystallography Open Database"}, "ground_state": {"method": "r²SCAN+U+rVV10", "program": "our DFT code", "energy_above_hull_meV_per_atom": 0, "magnetic_order": "antiferromagnetic"}, "notes_on_the_results": {"notes": ["The highest energy at which Rb 4p holds most of the states is −8.37 eV, and the next band begins 3.80 eV above that."]}, "run_times": {"this_property": ["Our DFT code, r²SCAN+U+rVV10 single point with density of states (18 atoms, 48 k-points, 384-point k-mesh for the density of states, spin-polarised): 33 s on 16 vCPUs (AMD EPYC)."]}}